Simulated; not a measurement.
{"conductor": "WC (WC type)", "space_group": "P-6m2 (187)", "shape": "a free-standing (10-10) film whose faces are the two unlike sides of one cut, with the upper ending in C", "atoms_in_the_bare_cut's_repeat": "W2C2", "nominal_thickness_nm_at_r²SCAN's_lattice": 0.51, "series": ["The (10-10) films of WC (WC type) whose faces are the two unlike sides of one cut, with the upper ending in C"], "about": "The ballistic conductance counts the channels that are open along the current, with the atoms at rest. It's the most that this perfect periodic structure could pass, with ideal contacts, and isn't a resistivity: a real line conducts far less once it's longer than a mean free path, and roughness can scatter its surface's states most.", "method": "Plane-wave PAW DFT in VASP, in r²SCAN, PBEsol, RPBE and PBEsol+SOC, at 450 eV, with the datasets C and W_sv, about 15 Å of vacuum and no dipole correction. The structure is r²SCAN's, and in PBEsol and RPBE it's scaled evenly to that method's own bulk volume, without being relaxed again. PBEsol+SOC adds spin–orbit coupling to PBEsol's converged potential from a run with no spin, without further self-consistency. The self-consistent run, which gives the work function, has a Gaussian smearing of 0.06 eV, and k-points that span 60 Å or more. In its fixed potential we took the bands and their slopes at 5115 k-points in r²SCAN, on a mesh that is 4 times as fine near the Fermi level. Our own script then continued each level linearly across its cell of that mesh, found the chemical potential at 300 K, and averaged the number of open channels over the electrons' energies. The bulk's values are calculated likewise, along the same direction. The nominal thickness is that of a layer that holds the conductor's atoms at the bulk's mean volume for an atom. The excess energy is at 0 K, over as much of the bulk crystal as its atoms make. 1 fΩ m² is 10⁻¹⁵ Ω m², and one quantum is 77.5 µS.", "structure_found_by": "It's a flat cut through the crystal. It keeps r²SCAN's bulk lattice along its plane, in the shortest repeat. PBEsol relaxed all its atoms, both as cut and from a shaken start with no symmetry. The shaken one ended no lower, to within 4 meV, so r²SCAN then relaxed the other. Longer repeats and other packings weren't searched, so it needn't be the lowest form, and a real film might reconstruct or break up. r²SCAN's relaxation has 0.1 eV of smearing, and k-points that span 40 Å or more. With those it also tried a start with parallel moments and one with mixed signs. The cell is 0.032 eV lower with moments, so it was relaxed again with them, and the other methods start from those. Each method's final run also started from larger moments, whose state is taken, with no further relaxation, if it's over 3 meV lower. Another magnetic order may be lower still.", "tests": "Our sums gave free electrons' exact conductance within 1% in one, two and three dimensions, but they can miscount at a node or a small gap, usually upwards, unless the mesh there is very fine. Several metals' bulk conductances are within about 1% of those that a second code, our DFT code, gave by another method, and CoSi's and CuAl2's within 3%. A finer mesh moved most tested bulks' by at most about 1%. In seven films, of Cu, Ru, Mo, NiAl, MoP, CoSi and NbAs, a cutoff of 600 eV, 5 Å more vacuum, denser k-points or a finer mesh for the bands moved r²SCAN's conductance by at most 1.1%, its excess energy by 0.4% and its work function by 0.03 eV (0.7%). ", "lab_check": "The conductance hasn't been checked against measurements. The work functions missed our check, on 24 clean faces of ten elements, in films of 1.5 nm or more, against Derry, Kern and Worth's recommended values (as arXiv:1902.07811 quotes them). On average r²SCAN's were 0.28 eV (5.9%) off, PBEsol's 0.20 eV (4.2%) and RPBE's 0.41 eV (8.7%), mostly too low, where our mark was 5%. Their changes between faces were 38 to 43% off, against a mark of 35%, though about 89% had the right sign.", "doubts": ["Some of these results are doubtful; see the notes after them."], "results": {"r²SCAN": {"ballistic_conductance_along": {"[0001]": {"in_quanta_of_2e2_over_h_per_nm_of_width": 7.1, "per_area_of_the_cross_section_per_fOhm_m2": 1.09, "the_bulk's_per_fOhm_m2": 0.221, "over_the_bulk's": 4.92, "quanta_with_the_chemical_potential_shifted_by_eV": {"-0.2": 6.29, "-0.1": 6.96, "+0.1": 7.22, "+0.2": 7.16}, "percent_in_the_up_spin": 43, "conductivity_over_the_bulk's_if_all_states_had_one_lifetime": 3.74}, "[1-210]": {"in_quanta_of_2e2_over_h_per_nm_of_width": 8.44, "per_area_of_the_cross_section_per_fOhm_m2": 1.29, "the_bulk's_per_fOhm_m2": 0.264, "over_the_bulk's": 4.89, "quanta_with_the_chemical_potential_shifted_by_eV": {"-0.2": 9.68, "-0.1": 8.96, "+0.1": 8.14, "+0.2": 7.76}, "percent_in_the_up_spin": 51, "conductivity_over_the_bulk's_if_all_states_had_one_lifetime": 5.0}}, "density_of_states_at_the_chemical_potential_per_eV_and_atom_of_the_conductor": 0.588, "the_bulk's_density_of_states": 0.135, "mean_of_the_two_faces'_work_functions_eV": 5.34, "excess_energy_eV_per_atom": 1.018, "excess_energy_per_nominal_surface_J_m2": 3.94, "moments_in_the_atoms'_spheres_muB": {"least": -0.06, "most": 0.21, "sum": 0.17}}, "PBEsol": {"lengths_scaled_by": 0.9952, "ballistic_conductance_along": {"[0001]": {"in_quanta_of_2e2_over_h_per_nm_of_width": 8.63, "per_area_of_the_cross_section_per_fOhm_m2": 1.33, "the_bulk's_per_fOhm_m2": 0.245, "over_the_bulk's": 5.42, "quanta_with_the_chemical_potential_shifted_by_eV": {"-0.2": 8.16, "-0.1": 8.19, "+0.1": 7.72, "+0.2": 7.11}, "percent_in_the_up_spin": 45, "conductivity_over_the_bulk's_if_all_states_had_one_lifetime": 3.54}, "[1-210]": {"in_quanta_of_2e2_over_h_per_nm_of_width": 10.1, "per_area_of_the_cross_section_per_fOhm_m2": 1.55, "the_bulk's_per_fOhm_m2": 0.303, "over_the_bulk's": 5.11, "quanta_with_the_chemical_potential_shifted_by_eV": {"-0.2": 11.5, "-0.1": 11.0, "+0.1": 8.9, "+0.2": 8.32}, "percent_in_the_up_spin": 49, "conductivity_over_the_bulk's_if_all_states_had_one_lifetime": 4.56}}, "density_of_states_at_the_chemical_potential_per_eV_and_atom_of_the_conductor": 0.847, "the_bulk's_density_of_states": 0.15, "mean_of_the_two_faces'_work_functions_eV": 5.39, "excess_energy_eV_per_atom": 1.038, "excess_energy_per_nominal_surface_J_m2": 4.05, "moments_in_the_atoms'_spheres_muB": {"least": 0.0, "most": 0.06, "sum": 0.09}}, "RPBE": {"lengths_scaled_by": 1.0065, "ballistic_conductance_along": {"[0001]": {"in_quanta_of_2e2_over_h_per_nm_of_width": 8.32, "per_area_of_the_cross_section_per_fOhm_m2": 1.27, "the_bulk's_per_fOhm_m2": 0.229, "over_the_bulk's": 5.54, "quanta_with_the_chemical_potential_shifted_by_eV": {"-0.2": 7.2, "-0.1": 7.8, "+0.1": 7.79, "+0.2": 7.1}, "percent_in_the_up_spin": 44, "conductivity_over_the_bulk's_if_all_states_had_one_lifetime": 3.7}, "[1-210]": {"in_quanta_of_2e2_over_h_per_nm_of_width": 9.55, "per_area_of_the_cross_section_per_fOhm_m2": 1.46, "the_bulk's_per_fOhm_m2": 0.275, "over_the_bulk's": 5.29, "quanta_with_the_chemical_potential_shifted_by_eV": {"-0.2": 11.0, "-0.1": 10.6, "+0.1": 8.76, "+0.2": 8.36}, "percent_in_the_up_spin": 47, "conductivity_over_the_bulk's_if_all_states_had_one_lifetime": 4.92}}, "density_of_states_at_the_chemical_potential_per_eV_and_atom_of_the_conductor": 0.824, "the_bulk's_density_of_states": 0.151, "mean_of_the_two_faces'_work_functions_eV": 5.14, "excess_energy_eV_per_atom": 0.905, "excess_energy_per_nominal_surface_J_m2": 3.46, "moments_in_the_atoms'_spheres_muB": {"least": -0.01, "most": 0.09, "sum": 0.14}}, "PBEsol+SOC": {"lengths_scaled_by": 0.9952, "ballistic_conductance_along": {"[0001]": {"in_quanta_of_2e2_over_h_per_nm_of_width": 7.52, "per_area_of_the_cross_section_per_fOhm_m2": 1.16, "the_bulk's_per_fOhm_m2": 0.239, "over_the_bulk's": 4.85, "quanta_with_the_chemical_potential_shifted_by_eV": {"-0.2": 7.49, "-0.1": 7.83, "+0.1": 7.35, "+0.2": 7.01}, "conductivity_over_the_bulk's_if_all_states_had_one_lifetime": 2.92}, "[1-210]": {"in_quanta_of_2e2_over_h_per_nm_of_width": 9.24, "per_area_of_the_cross_section_per_fOhm_m2": 1.42, "the_bulk's_per_fOhm_m2": 0.298, "over_the_bulk's": 4.77, "quanta_with_the_chemical_potential_shifted_by_eV": {"-0.2": 10.9, "-0.1": 10.3, "+0.1": 8.68, "+0.2": 7.88}, "conductivity_over_the_bulk's_if_all_states_had_one_lifetime": 4.18}}, "density_of_states_at_the_chemical_potential_per_eV_and_atom_of_the_conductor": 0.881, "the_bulk's_density_of_states": 0.156}}, "agreement_on_the_conductance_per_area": {"[0001]": {"range_across_methods_as_percent_of_their_mean": 20, "it_is": "above the bulk's in every method"}, "[1-210]": {"range_across_methods_as_percent_of_their_mean": 18, "it_is": "above the bulk's in every method"}}, "inside_the_film": {"about": "In r²SCAN. The shares of the conductance along [0001] weigh each state by its projections on the atoms' spheres, which favour d orbitals.", "layers": 4, "spacings_of_the_top_layers_in_the_bulk_and_here_A": [[0.842, 0.622], [1.684, 1.766], [0.842, 0.699]], "percent_of_the_conductance_by_layer_from_the_top": [["C", 6.7], ["W", 18.4], ["C", 6.5], ["W", 68.4]]}, "structure_in_r²SCAN": {"repeat_A": [[2.8405, 0.0, 0.0], [0.0, 2.9164, 0.0]], "currents'_directions": {"[0001]": [1.0, 0.0, 0.0], "[1-210]": [0.0, -1.0, 0.0]}, "atoms_A": [["W", 2.84, -1.458, 7.638], ["C", 1.42, 0.0, 8.336], ["W", 2.84, 0.0, 10.102], ["C", 1.42, -1.458, 10.724]], "their_moments_muB": [-0.03, 0.01, -0.06, 0.21]}, "notes_on_the_results": {"doubts": ["It has moments in r²SCAN, unlike the bulk in these runs. r²SCAN tends to overestimate a metal's moments, so they may be too large or spurious.", "The methods differ by over half on the largest moment, which is part of their spread.", "PBEsol's state has some spin, which PBEsol+SOC leaves out, so their difference needn't have the size, or even the sign, of spin–orbit coupling's own effect."]}, "run_times": ["r²SCAN relaxation of a bulk crystal, in VASP, 2 runs (2 atoms): 16 to 41 s each on 16 vCPUs (AMD EPYC, Intel Xeon).", "r²SCAN bands of a bulk crystal, in VASP (2 atoms): 1,062 s on 16 vCPUs (AMD EPYC).", "PBEsol relaxation of a bulk crystal, in VASP, 2 runs (2 atoms): 11 to 50 s each on 16 vCPUs (AMD EPYC, Intel Xeon).", "PBEsol bands of a bulk crystal, in VASP (2 atoms): 257 s on 16 vCPUs (AMD EPYC).", "RPBE relaxation of a bulk crystal, in VASP, 2 runs (2 atoms): 10 to 38 s each on 16 vCPUs (AMD EPYC, Intel Xeon).", "RPBE bands of a bulk crystal, in VASP (2 atoms): 310 s on 16 vCPUs (AMD EPYC).", "PBEsol bands with spin–orbit coupling of a bulk crystal, in VASP (2 atoms): 1,563 s on 16 vCPUs (AMD EPYC).", "PBEsol relaxation of a film, in VASP, 2 runs (4 atoms): 55 to 67 s each on 16 vCPUs (Intel Xeon).", "r²SCAN relaxation of a film, in VASP, 2 runs (4 atoms): 106 to 297 s each on 16 vCPUs (AMD EPYC, Intel Xeon).", "r²SCAN single point of a film, in VASP, 3 runs (4 atoms): 207 to 388 s each on 16 vCPUs (AMD EPYC, Intel Xeon).", "r²SCAN bands of a film, in VASP (4 atoms): 8,620 s on 16 vCPUs (AMD EPYC).", "r²SCAN single point of a bulk crystal, in VASP (2 atoms): 152 s on 16 vCPUs (AMD EPYC).", "PBEsol bands of a film, in VASP (4 atoms): 2,151 s on 16 vCPUs (Intel Xeon).", "PBEsol single point of a film, in VASP (4 atoms): 200 s on 16 vCPUs (AMD EPYC).", "PBEsol single point of a bulk crystal, in VASP (2 atoms): 54 s on 16 vCPUs (AMD EPYC).", "RPBE bands of a film, in VASP (4 atoms): 1,653 s on 16 vCPUs (AMD EPYC).", "RPBE single point of a film, in VASP (4 atoms): 79 s on 16 vCPUs (Intel Xeon).", "RPBE single point of a bulk crystal, in VASP (2 atoms): 43 s on 16 vCPUs (AMD EPYC).", "PBEsol bands with spin–orbit coupling of a film, in VASP (4 atoms): 4,161 s on 16 vCPUs (Intel Xeon)."]}